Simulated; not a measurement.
{"formula": "TlCuZrTe2Se", "space_group": "Cmcm", "property": "Bader charges", "method": {"name": "r²SCAN+rVV10, with Bader's analysis of the density", "program": "our DFT code", "known_error": "In our tests on over 100 crystals, our DFT code's and VASP's mean charges of an element differed by 0.01 e in the median, and by about 0.3 e at most, in perchlorates, where our DFT code's match a calculation with all the electrons."}, "notes": ["A Bader charge is not an oxidation state: in a salt it's usually smaller, and in an alloy it also counts how the atoms share the space.", "Our own script averages the atoms' charges, and gives any maximum of the density on a bond between two like atoms of a non-metal or metalloid to those atoms.", "The values leave out spin–orbit coupling.", "The remaining notes are on the crystal's structure and ground state.", "r²SCAN+rVV10 puts Cu's and Ag's filled d levels too high, so such a compound's gap is typically 0.6 to 1.1 eV too narrow, and can close."], "values": {"mean_charges_e": {"Tl": 0.56, "Cu": 0.23, "Zr": 1.84, "Te": -0.82, "Se": -0.99}, "mean_basin_volumes_Å3": {"Tl": 28.2, "Cu": 14.4, "Zr": 14.5, "Te": 36.1, "Se": 27.1}}, "structure": {"cell": {"a": 4.006, "b": 15.09, "c": 10.346}, "sites": [["Tl", "4c", 0, 0.2652, 0.25], ["Cu", "4c", 0, 0.532, 0.25], ["Zr", "4a", 0, 0, 0], ["Te", "8f", 0, 0.3643, 0.552], ["Se", "4c", 0, 0.9397, 0.25]], "relaxed_in": "r²SCAN+rVV10", "starting_structure": "a calculated one from the Open Quantum Materials Database"}, "ground_state": {"method": "r²SCAN+rVV10", "program": "our DFT code", "energy_above_hull_meV_per_atom": 0, "magnetic_order": "none"}, "run_times": {"this_property": ["Our DFT code, r²SCAN+rVV10 single point with Bader charges (12 atoms, 288 k-points): 12 s on 16 vCPUs (AMD EPYC)."]}}